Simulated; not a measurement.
{"material": "amorphous SiO₂/largely crystalline HfO₂ with an oxide layer of 75% Ta and 25% Y", "family": "dipole layers between amorphous silica and largely crystalline hafnia", "design": {"dopant": "Ta", "codopant": "Y", "share": 25}, "added_cations_1e14_per_cm2": {"Ta": 5.44, "Y": 1.81}, "method": "Learned potentials made this structure. NEP89 quenched the two films, and PET-MAD relaxed them, and then, with every mass set to 25 u, melted the middle of the stack at 5000 K, held it at 3200 K for 4.5 ps, cooled it to 1400 K in 9 ps and then to 100 K, and relaxed it. r²SCAN at 500 eV (PAW, Γ point, dipole correction) then relaxed it for up to 12 steps, towards 0.12 eV/Å. Atoms tagged 0 stayed where the potentials put them, and those tagged 2 moved as one body. The undoped stacks' and crystalline oxides' values were calculated beforehand in the DFT code, with the same PAW files. A threshold shift is the vacuum step of a blank, which is the same stack with a layer of HfO₂, less this stack's.", "check_against_measurements": "This method missed its check: for six elements, differences between mean shifts were 0.32 V off, where 0.25 was allowed and predicting no change gives 0.44. That supports a large change's direction, and not its size. The other quantities are unchecked. Measured with Y alone, in other stacks: −0.14 V for 0.1 nm of its oxide, and −0.22 V for 0.7 nm (Zheng et al., IEEE Transactions on Electron Devices, 2022).", "limits": "There is no silicon channel, gate metal or fixed charge, and the layer was put at the interface by hand. The potentials have no explicit long-range electrostatics. PET-MAD's energies favour large dipoles more than r²SCAN's do, so it probably exaggerates differences between layers. The slab's free faces can set its gap. The melt's height is fixed by an assumed volume for each oxide, which the added thickness mostly repeats.", "note": "This is one small glass. Its step scatters from glass to glass by 0.6 to 1.2 V, depending on the layer, so only the mean of many is a prediction. A state's shares are as the DFT code divides it among the atoms, and another division would give other shares.", "zero_of_the_shifts": "The blank only adds HfO₂ to HfO₂, which should shift nothing, yet its vacuum step lies 0.26 ± 0.05 V from that of the stack with no layer, for an unknown cause. So the zero of these shifts is unsure by about that much, and those from the blank were mostly more negative than the measured ones. This layer's mean shift is negative from the blank and positive from the stack with no layer, so the calculation doesn't show which way it moves a threshold.", "threshold_shift_of_all_cells_V": {"mean": -0.207, "standard_error": 0.069, "cells": 126, "mean_from_the_stack_with_no_layer": 0.056}, "r2SCAN": {"vacuum_step_hafnia_less_silica_eV": -1.244, "slab_gap_eV": 3.55, "highest_filled_state_shares": {"O": 0.94, "Si": 0.0, "Hf": 0.06, "Y": 0.0, "Ta": 0.0}, "lowest_empty_state_shares": {"O": 0.35, "Si": 0.01, "Hf": 0.06, "Y": 0.0, "Ta": 0.58}, "threshold_shift_V": -0.25, "largest_force_left_eV_per_angstrom": 0.096, "dopants": {"Ta": {"effective_coordination_number": 5.65, "oxygen_bond_angstrom": 1.982, "share_of_its_oxygens_on_Si": 0.08, "share_of_its_oxygens_on_Hf": 0.69}, "Y": {"effective_coordination_number": 4.5, "oxygen_bond_angstrom": 2.246, "share_of_its_oxygens_on_Si": 0.5, "share_of_its_oxygens_on_Hf": 0.4}}, "Si_O_Si_bridges": 46, "oxygens_on_one_Si": 5, "O_O_bonds": 0}, "HSE06_on_that_structure": {"vacuum_step_hafnia_less_silica_eV": -1.34, "slab_gap_eV": 4.628}, "structure_from_the_learned_potentials": {"cell_angstrom": [10.5, 10.5, 30.0], "elements": "O Si Si O O Si Si O O Si O O Si O O O O O Si O O O O O O O O O Si O O Si O O O Si Si O O O Si O O O Si O O Si O O Si Si Si O Si O O O O Si O O Si Si Si O Si Si O O O O Hf Hf O Hf Hf O O O Hf Hf O O O O O O O O O O Hf O O O Hf Hf Hf O O O O O O Hf O Hf O O O O O O O O O Hf Hf Hf O O O Hf O O O Hf O O Hf Hf Hf O O Hf O O Hf O O Hf O Hf O O O O Y Ta Ta O O Ta O O Ta O O O O Ta O O Ta O O O O Y", "tags": "10001011111010010011000010101010111011110000100001011100011010100010011012111211221212221212222112122111222112121122222121111112121121222211112211111111111111111111111111", "positions_angstrom": [[10.174, 10.449, 10.372], [2.773, 7.508, 6.367], [5.548, 6.995, 7.171], [3.584, 1.217, 8.112], [4.977, 9.904, 9.654], [3.217, 6.475, 8.877], [0.032, 4.918, 10.833], [3.124, 2.643, 12.36], [6.704, 7.949, 10.622], [6.5, 7.962, 12.273], [8.237, 2.383, 9.728], [2.497, 7.604, 7.966], [2.678, 1.093, 12.186], [8.548, 8.969, 6.209], [0.393, 4.509, 6.945], [0.349, 8.727, 12.264], [6.854, 7.806, 7.683], [10.115, 5.268, 9.308], [4.198, 0.833, 9.557], [5.169, 7.108, 12.622], [9.142, 8.653, 8.779], [6.147, 5.694, 6.409], [2.276, 0.732, 5.979], [8.913, 0.657, 7.746], [1.423, 4.104, 11.026], [10.33, 0.14, 5.602], [1.086, 0.902, 12.323], [8.212, 4.478, 7.653], [10.438, 10.302, 11.98], [4.796, 1.503, 5.829], [6.671, 4.185, 10.652], [2.027, 4.667, 6.899], [2.737, 6.698, 10.423], [9.335, 0.14, 13.135], [5.21, 2.014, 10.059], [0.05, 9.358, 9.199], [5.388, 3.626, 9.839], [3.028, 0.663, 10.662], [6.176, 9.632, 12.183], [10.366, 9.006, 15.054], [6.69, 4.342, 7.11], [7.545, 0.778, 5.485], [4.416, 7.71, 6.215], [2.776, 3.269, 6.489], [6.318, 9.544, 10.5], [5.593, 3.934, 8.252], [2.401, 5.958, 5.931], [9.656, 5.201, 7.761], [9.346, 6.672, 7.15], [9.263, 4.129, 11.469], [8.824, 0.057, 6.214], [2.941, 4.08, 11.629], [1.487, 7.531, 11.293], [1.006, 8.312, 9.953], [1.202, 10.078, 6.307], [2.55, 5.073, 8.387], [4.798, 6.534, 8.531], [0.316, 6.318, 11.697], [4.038, 4.263, 10.447], [6.364, 1.635, 6.242], [7.447, 2.443, 12.424], [6.475, 1.238, 7.825], [7.923, 3.232, 11.12], [3.366, 1.736, 6.596], [7.773, 1.135, 8.808], [0.888, 9.844, 7.897], [3.696, 6.686, 13.121], [8.456, 7.984, 7.475], [6.737, 3.186, 5.998], [3.268, 5.165, 12.785], [7.457, 10.477, 9.893], [1.851, 8.677, 5.713], [4.691, 3.331, 20.409], [4.598, 2.138, 24.089], [6.076, 3.833, 17.982], [8.222, 3.219, 20.422], [1.006, 8.285, 20.359], [2.847, 0.989, 24.513], [10.193, 6.918, 16.259], [9.958, 9.796, 20.786], [2.845, 10.055, 22.985], [6.35, 10.054, 22.984], [9.808, 1.931, 20.68], [4.598, 3.391, 22.507], [6.272, 7.31, 20.185], [6.35, 8.681, 24.454], [9.848, 8.68, 24.465], [8.109, 8.643, 22.502], [2.471, 7.65, 12.658], [2.846, 6.242, 24.514], [4.622, 9.4, 15.654], [4.598, 0.666, 22.698], [9.845, 4.8, 22.99], [8.097, 5.918, 22.694], [6.349, 0.989, 24.512], [6.212, 1.257, 17.186], [8.14, 8.307, 20.358], [4.597, 7.388, 24.086], [7.846, 3.124, 17.007], [1.09, 8.642, 22.502], [8.1, 3.393, 22.505], [6.503, 4.571, 20.791], [4.61, 9.795, 18.899], [3.377, 3.941, 17.62], [1.097, 0.669, 22.696], [2.844, 4.802, 22.992], [4.596, 5.916, 22.699], [0.986, 3.213, 20.404], [2.832, 9.768, 20.842], [6.349, 3.43, 24.46], [2.637, 4.55, 20.676], [8.1, 0.669, 22.694], [8.318, 4.511, 18.788], [5.492, 6.945, 17.315], [1.096, 3.391, 22.51], [2.843, 8.681, 24.453], [6.348, 6.24, 24.512], [8.1, 2.136, 24.087], [6.348, 4.802, 22.989], [6.507, 5.725, 18.885], [4.599, 8.641, 22.502], [2.304, 8.993, 16.296], [2.839, 7.248, 19.976], [6.378, 0.548, 19.164], [4.448, 1.788, 15.118], [9.868, 4.424, 20.933], [6.274, 9.768, 20.885], [8.099, 7.388, 24.085], [9.807, 7.294, 20.703], [9.843, 3.428, 24.463], [9.893, 0.54, 19.158], [2.831, 0.686, 19.209], [1.094, 7.389, 24.086], [2.875, 2.083, 20.668], [9.844, 6.237, 24.514], [9.848, 10.05, 22.987], [9.847, 0.985, 24.515], [1.095, 5.917, 22.698], [4.536, 8.479, 20.405], [0.424, 7.416, 18.451], [9.2, 4.579, 16.529], [10.014, 0.5, 15.034], [2.847, 3.431, 24.465], [1.097, 2.135, 24.092], [1.414, 0.926, 15.148], [8.252, 6.932, 18.499], [8.069, 9.837, 19.025], [0.841, 4.805, 18.712], [6.631, 1.724, 14.217], [0.539, 8.666, 16.942], [4.096, 7.686, 16.353], [9.987, 10.304, 17.067], [3.269, 1.096, 17.117], [9.729, 5.815, 17.897], [3.827, 6.772, 14.761], [7.767, 7.561, 13.166], [2.778, 5.405, 18.757], [6.283, 3.321, 15.641], [1.196, 9.692, 18.777], [4.584, 1.917, 18.936], [2.787, 6.695, 17.373], [4.788, 2.573, 16.971], [6.447, 2.04, 20.542], [3.364, 0.218, 13.373], [3.216, 0.286, 15.336], [1.066, 1.773, 18.886], [8.505, 1.773, 15.488], [4.569, 5.251, 19.439], [8.323, 1.899, 18.621], [9.794, 7.418, 13.736]]}, "structure_after_r2SCAN": {"cell_angstrom": [10.5, 10.5, 30.0], "elements": "O Si Si O O Si Si O O Si O O Si O O O O O Si O O O O O O O O O Si O O Si O O O Si Si O O O Si O O O Si O O Si O O Si Si Si O Si O O O O Si O O Si Si Si O Si Si O O O O Hf Hf O Hf Hf O O O Hf Hf O O O O O O O O O O Hf O O O Hf Hf Hf O O O O O O Hf O Hf O O O O O O O O O Hf Hf Hf O O O Hf O O O Hf O O Hf Hf Hf O O Hf O O Hf O O Hf O Hf O O O O Y Ta Ta O O Ta O O Ta O O O O Ta O O Ta O O O O Y", "tags": "10001011111010010011000010101010111011110000100001011100011010100010011012111211221212221212222112122111222112121122222121111112121121222211112211111111111111111111111111", "positions_angstrom": [[10.172, 10.494, 10.313], [2.773, 7.508, 6.367], [5.548, 6.995, 7.171], [3.584, 1.217, 8.112], [4.909, 9.946, 9.774], [3.217, 6.475, 8.877], [0.022, 4.908, 10.816], [2.964, 2.621, 12.35], [6.747, 8.024, 10.567], [6.528, 7.942, 12.21], [8.27, 2.429, 9.63], [2.497, 7.604, 7.966], [2.559, 1.083, 12.084], [8.548, 8.969, 6.209], [0.393, 4.509, 6.945], [0.295, 8.674, 12.125], [6.854, 7.806, 7.683], [10.115, 5.268, 9.308], [4.126, 0.863, 9.576], [5.155, 7.098, 12.359], [9.142, 8.653, 8.779], [6.147, 5.694, 6.409], [2.276, 0.732, 5.979], [8.913, 0.657, 7.746], [1.401, 4.087, 10.971], [10.33, 0.14, 5.602], [0.966, 0.795, 12.436], [8.212, 4.478, 7.653], [10.322, 10.219, 11.899], [4.796, 1.503, 5.829], [6.662, 4.163, 10.647], [2.027, 4.667, 6.899], [2.735, 6.692, 10.415], [9.192, 0.006, 13.026], [5.163, 2.016, 10.08], [0.05, 9.358, 9.199], [5.371, 3.62, 9.837], [2.8, 0.777, 10.515], [6.244, 9.637, 12.218], [10.786, 9.018, 14.666], [6.69, 4.342, 7.11], [7.545, 0.778, 5.485], [4.416, 7.71, 6.215], [2.776, 3.269, 6.489], [6.305, 9.599, 10.532], [5.593, 3.934, 8.252], [2.401, 5.958, 5.931], [9.656, 5.201, 7.761], [9.346, 6.672, 7.15], [9.25, 4.136, 11.452], [8.824, 0.057, 6.214], [2.902, 4.062, 11.605], [1.48, 7.529, 11.26], [1.027, 8.306, 9.904], [1.202, 10.078, 6.307], [2.55, 5.073, 8.387], [4.798, 6.534, 8.531], [0.326, 6.296, 11.673], [4.016, 4.246, 10.441], [6.364, 1.635, 6.242], [7.541, 2.287, 12.249], [6.475, 1.238, 7.825], [7.944, 3.223, 11.041], [3.366, 1.736, 6.596], [7.773, 1.135, 8.808], [0.888, 9.844, 7.897], [3.734, 6.682, 12.991], [8.456, 7.984, 7.475], [6.737, 3.186, 5.998], [3.245, 5.157, 12.74], [7.439, 10.533, 9.926], [1.851, 8.677, 5.713], [5.111, 3.222, 19.871], [4.968, 2.061, 23.564], [6.428, 3.691, 17.617], [8.586, 3.133, 19.918], [1.372, 8.183, 19.882], [3.217, 0.912, 23.989], [10.484, 6.929, 15.826], [10.308, 9.698, 20.284], [3.215, 9.978, 22.461], [6.72, 9.977, 22.46], [10.175, 1.851, 20.193], [4.968, 3.314, 21.983], [6.656, 7.221, 19.742], [6.72, 8.604, 23.93], [10.218, 8.603, 23.941], [8.479, 8.566, 21.978], [2.461, 7.643, 12.627], [3.216, 6.165, 23.99], [5.044, 9.37, 15.18], [4.968, 0.589, 22.174], [10.215, 4.723, 22.466], [8.467, 5.842, 22.17], [6.719, 0.912, 23.988], [6.579, 1.088, 16.657], [8.534, 8.208, 19.866], [4.967, 7.311, 23.561], [8.215, 3.1, 16.533], [1.46, 8.565, 21.978], [8.47, 3.316, 21.981], [6.895, 4.485, 20.293], [4.955, 9.517, 18.253], [3.772, 3.838, 17.214], [1.467, 0.592, 22.172], [3.214, 4.724, 22.468], [4.966, 5.839, 22.175], [1.35, 3.133, 19.895], [3.248, 9.715, 20.32], [6.719, 3.353, 23.936], [2.975, 4.492, 20.182], [8.47, 0.592, 22.169], [8.696, 4.439, 18.28], [5.952, 6.866, 16.905], [1.466, 3.314, 21.985], [3.213, 8.604, 23.929], [6.717, 6.164, 23.988], [8.47, 2.059, 23.563], [6.717, 4.725, 22.465], [6.88, 5.659, 18.435], [4.969, 8.564, 21.978], [2.713, 8.98, 15.908], [3.174, 7.156, 19.61], [6.764, 0.441, 18.652], [4.815, 1.663, 14.655], [10.237, 4.347, 20.399], [6.576, 9.71, 20.34], [8.469, 7.311, 23.561], [10.188, 7.188, 20.239], [10.213, 3.351, 23.939], [10.238, 0.468, 18.687], [3.188, 0.605, 18.716], [1.464, 7.312, 23.562], [3.26, 2.039, 20.128], [10.214, 6.16, 23.99], [10.218, 9.973, 22.463], [10.217, 0.908, 23.99], [1.465, 5.84, 22.174], [4.894, 8.356, 19.892], [0.772, 7.351, 17.978], [9.528, 4.595, 16.007], [10.438, 0.523, 14.682], [3.217, 3.354, 23.94], [1.467, 2.058, 23.567], [1.808, 0.99, 14.934], [8.628, 6.863, 18.072], [8.446, 9.736, 18.526], [1.201, 4.739, 18.189], [7.026, 1.285, 13.973], [0.93, 8.647, 16.511], [4.538, 7.754, 16.092], [10.346, 10.278, 16.643], [3.672, 1.051, 16.697], [10.093, 5.747, 17.438], [4.08, 6.772, 14.586], [7.763, 7.505, 13.118], [3.164, 5.314, 18.315], [6.634, 3.181, 15.241], [1.562, 9.613, 18.304], [5.008, 1.727, 18.478], [3.219, 6.735, 17.081], [5.186, 2.468, 16.512], [6.832, 1.947, 20.054], [3.428, 0.093, 13.01], [3.567, 0.211, 14.944], [1.427, 1.678, 18.4], [8.942, 1.759, 15.162], [4.949, 5.211, 19.005], [8.66, 1.817, 18.143], [9.827, 7.335, 13.649]]}, "run_times": ["melt and quench of 2 cells with the learned potential PET-MAD, 64 runs (170 atoms): 2,291 to 6,774 s each on 4 vCPUs (AMD EPYC, Intel Xeon).", "r²SCAN relaxation, 128 runs (170 atoms): 118 to 1,296 s each on 16 vCPUs (AMD EPYC, Intel Xeon).", "HSE06 single point, 4 runs (170 atoms): 442 to 1,157 s each on 16 vCPUs (AMD EPYC)."]}